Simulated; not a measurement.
{"formula": "MgHf3N4", "space_group": "Pm-3m", "property": "Raman spectrum", "method": {"name": "harmonic modes at Γ, from force constants by perturbation theory in r²SCAN", "program": "The DFT code, with our own scripts for the modes and their symmetries", "known_error": "In our tests on 8 metals, half of 23 measured Raman lines were met within 2.1%, but three were 13 to 15% off."}, "notes": ["The k-points can move a metal's low modes far: in our tests a denser mesh raised one by half in one metal, and made a large imaginary one real in another.", "The values leave out spin–orbit coupling."], "values": {"lines_allowed_by_symmetry": 0, "strongest_line_cm-1": null, "strongest_line_percent_of_area": null, "strongest_line_efficiency_1e-9_per_cm_per_sr": 0, "total_efficiency_1e-9_per_cm_per_sr": 0, "lines": [], "optical_modes_by_where_symmetry_allows_them": {"infrared": "5T1u", "neither Raman nor infrared": "2T2u"}}, "structure": {"cell": {"a": 4.486}, "sites": [["Mg", "1a", 0, 0, 0], ["Hf", "3c", 0, 0.5, 0.5], ["N", "1b", 0.5, 0.5, 0.5], ["N", "3d", 0.5, 0, 0]], "relaxed_in": "r²SCAN", "starting_structure": "a calculated one from the Alexandria database"}, "ground_state": {"method": "r²SCAN", "program": "dft", "energy_above_hull_meV_per_atom": 0, "magnetic_order": "none"}, "notes_on_the_results": {"notes": ["There is no first-order Raman line. Weaker scattering by pairs of phonons isn't calculated.", "A separate calculation of its harmonic spectrum, by frozen waves, found no imaginary mode at its own wavevectors."]}, "run_times": {"this_property": ["r²SCAN DFPT Γ-point phonons with their ground state (8 atoms, 11×11×11 k-mesh): 3.6 min on 16 vCPUs (AMD EPYC)."]}}